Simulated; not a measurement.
{"step": "Ta(CH3)(NH)Cl2* → Ta(CH3)NCl2* + H*", "face": "ε-TaN(10-11)", "about": "Part of a network of reactions for the thermal atomic layer deposition of TaN on itself. The slab was cut from the crystal at rev-vdW-DF2's lattice (a = 5.210, c = 2.913 Å), and is 9.2 Å thick, with its lowest 58% of atoms held and N outermost. In rev-vdW-DF2 it had the lowest surface energy of 12 endings with the film's own formula, of 4 low-index faces that aren't polar, each in its smallest cell. In rev-vdW-DF2's tests of this slab with Cl, CO and an adatom, a finer k-mesh than the energies' moved an energy of adsorption by up to 0.02 eV (0.7%), a wider cell (where the site was the same) by 0.006 eV (0.3%), and more held layers by 0.03 eV (1.1%), where the percentages are of those energies' mean size. Vibrations are taken on a rigid slab, so by the reduced mass the stretch of a bond to one of its N, other than H's, can be a quarter or more too low. The film is taken to be this form of the crystal, though it may grow in another, or be amorphous.", "method": "Plane-wave PAW DFT in our DFT code. rev-vdW-DF2 made the structures and vibrations, from starts that learned potentials proposed, and r²SCAN+rVV10, optB88-vdW and RPBE are single points on those structures. optB88-vdW is close kin to rev-vdW-DF2, so their agreement shows little, and RPBE has no dispersion, so it binds large fragments too weakly. A star marks what is adsorbed. Each fragment is alone in its cell on a clean face, where a film that grows is crowded and rough. Energies are electronic, with no zero-point energy unless they say so. The slab is Ta48N48, with its lowest 56 atoms held, in a cell of 1.12 nm² by 27.5 Å, with a dipole correction. Its k-mesh is 2×2 shifted for structures and 3×3 shifted for energies, which are extrapolated from a Gaussian smearing of 0.2 eV. Each energy had a search for lower electronic states. rev-vdW-DF2's also tested for a magnet, and the other methods have spin only where it found one. Wavenumbers are with the slab held still, so by the reduced mass the stretch of a bond to one of its atoms is too low, by up to about half where that atom is much the lighter. Reactants and products are each at their lowest found, and apart, from runs that aren't among those timed here. Atoms count as bonded within 1.22 times the sum of their covalent radii plus 0.1 Å, and hollows of different stacking aren't told apart.", "search": "The learned potential PET-MAD began 18 scans and 40 guesses with the bonds half made, and refined the lowest, which it also tried at 24 other places. Another learned potential climbed from 32 copies of the lowest tops. A second search began from a low pose of Ta(CH3)(NH)Cl2* that DFT had relaxed, and DFT also tried pulling that apart. DFT tried 2 of the lowest paths, and a lower one may exist. Moves between sites and conformers are taken to be faster than the step. One calculator jumped between all these structures, which is the likely cause of any warning on its trajectory's energy.", "known_errors": ["Against 15 barriers of small molecules on Ru, Rh, Ir and NiAl, derived from measurements (three are those of functionals that match molecular beams, one of them RPBE), the mean absolute error was 0.41 eV (46% of the mean size) in rev-vdW-DF2, 0.50 (55%) in r²SCAN+rVV10, 0.35 (39%) in optB88-vdW and 0.16 (18%) in RPBE. On average rev-vdW-DF2 put the 7 from the gas 0.56 eV (77%) too low, the 5 splittings on the surface 0.29 eV (31%) too low and the 3 recombinations 0.28 eV (22%) too high. In rev-vdW-DF2, 29 differences between them of over 0.2 eV (0.87 on average) were 58% off, and 86% had the right sign. So rev-vdW-DF2 missed our pass mark (0.2 eV and 25%, with differences under 50% off and 85% right in sign). RPBE met it. Trends between faces are barely tested. No measured case had a halogen, a precursor or a large ligand, or was on Mo or a silicide.", "In all 26 whole reactions that were checked against tabulated enthalpies (of metal halides, carbonyls and RuO₄), all four methods put the way from the gaseous precursor to the film too far uphill, by a mean 1.6 to 1.9 eV a molecule (47% to 57% of the mean size). Their spread doesn't show this error, and how it's shared among the steps is unknown.", "A random 162 steps were searched again on PET-MAD alone, about three times as hard and from another seed. In rev-vdW-DF2 its top was over 0.1 eV lower (about 14% of a typical barrier) in 24, and that much higher in 11. Only 10 of the lower ones were converged saddles that lead to the products, and those were at most 0.5 eV lower.", "As a test of the program alone, VASP made r²SCAN+rVV10 single points on the same structures for 1099 steps of smaller fragments without spin. Its barriers differed from our DFT code's by a mean 0.004 eV (0.6% of their mean size), and by at most 0.03."], "outcome": "The top is a saddle that was converged on DFT's forces, with a negative curvature along its mode. DFT relaxations from its two sides gave the structures before and after it. Those could stop at 0.05 eV/Å, so either may be a shelf and no true minimum.", "top_above_the_reactants_eV": {"rev-vdW-DF2": 1.0, "r²SCAN+rVV10": 1.09, "optB88-vdW": 1.08, "RPBE": 1.36, "range": "0.36 eV, 32% of their mean size (0.09 eV without RPBE)"}, "reaction_energy_eV": {"rev-vdW-DF2": -0.73, "r²SCAN+rVV10": -0.75, "optB88-vdW": -0.75, "RPBE": -0.58, "range": "0.17 eV, 24% of their mean size (0.02 eV without RPBE)", "signs": "agree"}, "rates": {"about": "By transition-state theory, at kT/h over the highest in free energy of the top and the two sides, with no tunnelling, diffusion or count of equivalent paths. Where two fragments meet, a constant is per site, and is to be multiplied by both coverages. The adsorbate's atoms vibrate harmonically on a rigid slab, with imaginary modes and those under 50 cm⁻¹ raised to that, which understates the entropy of what is loosely bound.", "°C": [200, 300, 400], "forward": {"rev-vdW-DF2_zero_point_change_to_the_top_eV": -0.22, "rev-vdW-DF2_prefactor_over_the_top_at_300_°C_per_s": "5.8e+13", "log10_rate_constant_per_s": {"rev-vdW-DF2": [5.4, 6.9, 8.0], "r²SCAN+rVV10": [4.4, 6.1, 7.4], "optB88-vdW": [4.5, 6.2, 7.5], "RPBE": [1.6, 3.8, 5.4], "range": [3.8, 3.1, 2.6], "range_without_RPBE": [1.0, 0.8, 0.6]}}, "backward": {"rev-vdW-DF2_zero_point_change_to_the_top_eV": -0.1, "rev-vdW-DF2_prefactor_over_the_top_at_300_°C_per_s": "1.7e+13", "log10_rate_constant_per_s": {"rev-vdW-DF2": [-4.2, -1.1, 1.1], "r²SCAN+rVV10": [-5.4, -2.1, 0.2], "optB88-vdW": [-5.3, -2.0, 0.3], "RPBE": [-6.5, -3.0, -0.5], "range": [2.3, 1.9, 1.6], "range_without_RPBE": [1.2, 1.0, 0.9]}}}, "in_rev-vdW-DF2": {"apart": {"Ta(CH3)(NH)Cl2*": "Ta to 1 N and 4 Ta; Cl to 1 Ta; N to 2 Ta", "Ta(CH3)NCl2*": "Ta to 1 N and 2 Ta; Cl to 1 Ta (×2); N to 2 Ta", "H*": "H to 2 Ta"}, "along_the_path": {"before": {"eV_against_the_top_on_the_structures_mesh": -0.54, "parting_N8–H9_Å": 1.04, "bonded": "Ta to 2 N and 4 Ta; Cl to 1 Ta; Cl to 2 Ta; N to 2 Ta"}, "top": {"eV_against_the_top_on_the_structures_mesh": 0.0, "parting_N8–H9_Å": 1.33, "bonded": "Ta to 2 N and 4 Ta; Cl to 1 Ta; Cl to 2 Ta; N to 2 Ta; H to 1 Ta"}, "after": {"eV_against_the_top_on_the_structures_mesh": -1.12, "parting_N8–H9_Å": 2.35, "bonded": "Ta to 2 N and 4 Ta; Cl to 1 Ta; Cl to 2 Ta; N to 2 Ta; H to 2 Ta"}}, "at_the_top": {"bonds_to_the_slab_Å": {"Ta1–N(s)": [2.04, 2.36], "Ta1–Ta(s)": [2.76, 3.45, 3.52, 3.52], "Cl6–Ta(s)": [2.84], "Cl7–Ta(s)": [2.58, 2.93], "N8–Ta(s)": [2.09, 2.19], "H9–Ta(s)": [2.12]}, "own_bonds_Å": {"Ta1–C2": 2.17, "C2–H3": 1.11, "C2–H4": 1.1, "C2–H5": 1.1, "Ta1–Cl6": 2.47, "Ta1–Cl7": 2.7, "Ta1–N8": 1.93, "N8–H9": 1.33}, "bader_charge_e": -0.97, "bader_charges_e": {"Ta1": 2.22, "C2": -0.48, "H3": 0.01, "H4": 0.0, "H5": -0.01, "Cl6": -0.65, "Cl7": -0.69, "N8": -1.33, "H9": -0.04}, "work_function_eV": {"clean": 4.28, "with_it": 4.46}, "d_band_centre_of_the_bonded_atoms_when_clean_eV": 0.92, "largest_move_of_a_slab_atom_Å": 0.13, "wavenumbers_cm-1": "1294i 55 67 77 103 118 120 129 142 169 172 227 274 369 456 475 520 546 576 733 1160 1195 1365 1373 2895 2957 2977", "structure_Å": "Ta1 0.00 0.00 1.23; C2 -0.80 -0.60 3.15; H3 -0.74 0.27 3.84; H4 -0.24 -1.42 3.63; H5 -1.86 -0.90 3.12; Cl6 1.53 1.84 1.82; Cl7 2.24 -1.50 1.44; N8 -1.51 1.02 0.60; H9 -2.84 0.91 0.69; Ta(s) -1.09 0.00 -1.30; Ta(s) 0.87 2.63 -0.83; Ta(s) 0.88 -2.68 -0.87; N(s) 0.97 0.57 -0.84; Ta(s) 3.08 0.01 -0.48; N(s) -0.60 -1.61 0.12; Ta(s) -2.34 2.59 -0.50"}}, "run_times": ["a search for a fragment's poses with the learned potential PET-MAD (105 atoms): 868 s on 16 vCPUs (AMD EPYC).", "a search for a step's saddles with the learned potential PET-MAD, 2 runs (105 atoms): 1,047 to 1,623 s each on 16 vCPUs (AMD EPYC, Intel Xeon).", "rev-vdW-DF2 search for a saddle and its ends in our DFT code, with the learned potential PET-MAD choosing the steps, 3 runs (105 atoms): 1,992 to 6,914 s each on 16 vCPUs (AMD EPYC, Intel Xeon).", "rev-vdW-DF2 relaxation of a slab in our DFT code (96 atoms): 72 s on 16 vCPUs (AMD EPYC).", "rev-vdW-DF2 single point on a slab in our DFT code, with a search for lower electronic states, 3 runs (96 to 105 atoms): 88 to 713 s each on 16 vCPUs (AMD EPYC, Intel Xeon).", "r²SCAN+rVV10 single point on a slab in our DFT code, with a search for lower electronic states, 2 runs (96 to 105 atoms): 280 to 982 s each on 16 vCPUs (AMD EPYC, Intel Xeon).", "optB88-vdW single point on a slab in our DFT code, with a search for lower electronic states, 2 runs (96 to 105 atoms): 99 to 127 s each on 16 vCPUs (Intel Xeon).", "RPBE single point on a slab in our DFT code, with a search for lower electronic states, 2 runs (96 to 105 atoms): 103 to 198 s each on 16 vCPUs (Intel Xeon).", "searches for saddles and their ends with a learned potential, and not DFT (105 atoms): 30 s on one shared H100.", "rev-vdW-DF2 force constants of an adsorbate by finite differences in our DFT code, 2 runs (105 atoms): 617 to 964 s each on 16 vCPUs (AMD EPYC)."]}